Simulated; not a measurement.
{"formula": "SrCuTeF", "space_group": "P4/nmm", "property": "relaxed structure and formation energy", "method": {"name": "r²SCAN", "program": "dft", "known_error": "On compounds other than oxides and halides in our tests, it missed measured formation enthalpies by 0.06 eV per atom and volumes by 1.6% on average. Its competing phases and elements may have used any of our builds. Put on one zero, their energies agreed within 0.13 meV per atom in nine of ten, but about one magnetic run in fifty ended in another state."}, "notes": ["A learned potential took the relaxation's first steps, and DFT finished it. No distortion of lower symmetry was looked for, except any that an order of spins or orbitals brings, so the crystal may be unstable against one.", "The values with spin–orbit coupling rest on a further run, with no atom moved. All the others leave it out.", "The hull is built from a list of measured and predicted phases of these elements, in the same method. Most of those were relaxed by a learned potential and then loosely by DFT, which in a few left the potential's cell as it was.", "In our tests the cohesive energies of 22 transition metals missed by 0.4 eV per atom on average, and a compound carries its elements' errors in proportion.", "The formation energy is relative to fcc Sr (ferromagnetic in r²SCAN, unlike the real metal; the moments lower that metal by about 8 meV per Sr atom), fcc Cu, trigonal Te and F₂ molecules.", "Our list of phases has no other structure of this formula, so none was compared.", "r²SCAN puts Cu's and Ag's filled d levels too high, so such a compound's gap is typically 0.6 to 1.1 eV too narrow, and can close.", "With spin–orbit coupling a gap in r²SCAN is usually too narrow, so it needn't be nearer the real one than the gap without."], "values": {"formation_energy_eV_per_atom": -2.117, "energy_above_hull_meV_per_atom": 11, "cohesive_energy_eV_per_atom": 4.33, "band_gap_eV": 1.84, "gap_is_direct": true, "least_direct_gap_eV": 1.84, "density_g_per_cm3": 5.98, "volume_Å3_per_atom": 20.69, "magnetic_order": "none", "formation_energy_with_spin_orbit_eV_per_atom": -2.111, "band_gap_with_spin_orbit_eV": 1.69, "least_direct_gap_with_spin_orbit_eV": 1.69, "dimensions_of_bonding": 3, "is_polar": false, "nearest_neighbours_Å": {"Sr–F": 2.51, "Cu–Te": 2.66}, "neighbours": {"Sr": "4 F at 2.51 Å and 4 Te at 3.43 Å [SrF₄Te₄ square antiprism]", "Cu": "4 Te at 2.66 Å and 4 Cu at 3.00 Å [CuTe₄ tetrahedron]", "Te": "4 Cu at 2.66 Å and 4 Sr at 3.43 Å", "F": "4 Sr at 2.51 Å"}, "shortest_distances_of_other_pairs_Å": {"Sr–Cu": 3.89}, "lowest_mixture_of_other_formulas": [{"formula": "SrF2", "space_group": "Fm-3m", "share_of_atoms": 0.375, "formation_energy_eV_per_atom": -4.24, "structure_is_from": "the Materials Project"}, {"formula": "Cu7Te4", "space_group": "P-3m1", "share_of_atoms": 0.344, "formation_energy_eV_per_atom": -0.081, "structure_is_from": "OQMD"}, {"formula": "SrTe", "space_group": "Fm-3m", "share_of_atoms": 0.25, "formation_energy_eV_per_atom": -2.041, "structure_is_from": "the Materials Project"}, {"formula": "Cu", "share_of_atoms": 0.031}], "energy_above_that_mixture_meV_per_atom": 11}, "structure": {"origin_choice": 2, "cell": {"a": 4.24, "c": 9.206}, "sites": [["Sr", "2c", 0.25, 0.25, 0.3542], ["Cu", "2a", 0.75, 0.25, 0], ["Te", "2c", 0.25, 0.25, 0.8262], ["F", "2b", 0.75, 0.25, 0.5]], "relaxed_in": "r²SCAN", "before_relaxation": {"source": "a calculated one from the Materials Project", "space_group": "P4/nmm", "origin_choice": 2, "cell": {"a": 4.276, "c": 9.222}, "sites": [["Sr", "2c", 0.25, 0.25, 0.3525], ["Cu", "2a", 0.75, 0.25, 0], ["Te", "2c", 0.25, 0.25, 0.8263], ["F", "2b", 0.75, 0.25, 0.5]]}}, "notes_on_the_results": {"notes": ["Through its 4 Te and 4 F, Sr shares faces with 4 Sr, edges with 4 Sr and 4 Cu, and corners with 4 Sr and 8 Cu. Through its 4 Te, Cu shares edges with 4 Sr and 4 Cu, and corners with 8 Sr and 4 Cu (Cu–Te–Cu 106°).", "The relaxed crystal is itself among the listed phases, one from the Materials Project, and the Materials Project or the COD lists a sample in its space group.", "No moments survive from a start with parallel spins.", "The band gap is direct, at Γ."]}, "run_times": {"relaxation_and_ground_state": ["r²SCAN single point, 3 runs (8 atoms): from 4 s (75 k-points) to 10 s (64 k-points, spin-polarised) on 4 vCPUs (AMD EPYC), summing to 23 s.", "r²SCAN relaxation (8 atoms, 64 k-points, 6 steps): 14 s on 4 vCPUs (AMD EPYC).", "r²SCAN single point with band energies, 2 runs (8 atoms, 64 k-points): 6 s (bands at 3 k-points) and 12 s (bands at 58 k-points) on 4 vCPUs (AMD EPYC).", "r²SCAN+SOC single point with band energies (8 atoms, 75 k-points, bands at 9 k-points): 13 s on 4 vCPUs (AMD EPYC).", "r²SCAN+SOC single point with band energies (8 atoms, 75 k-points, with a search for the band edges over many further k-points): 7 s on 16 vCPUs (AMD EPYC).", "Together these used 6.4 vCPU-minutes."]}}